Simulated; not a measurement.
{"formula": "HfTiNbRh", "space_group": "P4mm", "property": "plasma frequency and Fermi velocity", "method": {"name": "r²SCAN", "program": "The DFT code and BoltzTraP2 26.3.1", "known_error": "In our tests on 28 metals, its plasma frequencies missed the measured ones by 13% in the median and were mostly too high, most of all in the magnets Fe and FeSn, at 1.7 and 2.6 times the measured."}, "notes": ["BoltzTraP2 interpolated the bands from 276 irreducible k-points. The sums over the Fermi surface are at 300 K, without spin–orbit coupling. The plasma frequency is Drude's, unscreened. All electrons are taken to have one mean free path λ, which isn't calculated. Correlations that make electrons heavier are left out."], "structure": {"cell": {"a": 3.195, "c": 6.752}, "sites": [["Hf", "1a", 0, 0, 0], ["Ti", "1a", 0, 0, 0.4722], ["Nb", "1b", 0.5, 0.5, 0.723], ["Rh", "1b", 0.5, 0.5, 0.2448]], "relaxed_in": "r²SCAN", "starting_structure": "a calculated one from the Alexandria database"}, "values": {"plasma_frequency_eV": 4.75, "rms_fermi_velocity_1e5_m_per_s": 3.72, "resistivity_times_mean_free_path_1e-16_ohm_m2": 9.0, "lowest_plasma_frequency_eV": 3.28, "highest_plasma_frequency_eV": 5.34, "resistivity_times_mean_free_path_along_best_axis_1e-16_ohm_m2": 7.44, "resistivity_times_mean_free_path_along_worst_axis_1e-16_ohm_m2": 15.5}, "ground_state": {"method": "r²SCAN", "program": "dft", "energy_above_hull_meV_per_atom": 65, "magnetic_order": "none"}, "notes_on_the_results": {"notes": ["The plasma frequency is 5.34 eV in the ab plane and 3.28 along c, with a root mean square of 4.75. On their own k-mesh, these sums have 1.07 states per eV and atom at the Fermi level.", "The resistivity times λ is 7.44 × 10⁻¹⁶ Ω m² in the ab plane and 15.5 along c, with a harmonic mean of 9.00."]}, "run_times": {"this_property": ["r²SCAN single point with band energies, 3 runs (4 atoms, 576 k-points): from 10 s (bands at 276 k-points) to 27 s (bands at 320 k-points) on 4 vCPUs (AMD EPYC), summing to 50 s.", "BoltzTraP2, band interpolation and Boltzmann transport, 2 runs (4 atoms, 6 bands): 4 s (108 irreducible k-points) and 4 s (276 irreducible k-points) on 4 vCPUs (Intel Xeon).", "Together these used 3.9 vCPU-minutes."]}}